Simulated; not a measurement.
{"formula": "V3O4F2", "space_group": "Pc", "property": "band gap", "method": {"name": "HSE06, without phonons or spin–orbit coupling", "program": "dft", "known_error": "In our tests on seven magnetic oxides of Ti or V, HSE06's gap was 0.9 to 2.2 eV wider than the measured one."}, "notes": ["The least direct gap is taken within one spin.", "HSE06's band edges were sought on its k-mesh, at points where the ground state's bands lie at or near their edges, and where its own levels pointed to a narrower gap. So a place that symmetry doesn't fix is usually taken from those bands, and is only rough.", "HSE06 can hold up moments and open a false gap in a compound that is really a metal, as many with one d electron or a mixed valence are.", "Coordinates of k are in the reciprocal axes of the conventional cell.", "The remaining notes are on the crystal's structure and ground state.", "r²SCAN+U can choose the wrong magnetic order, or give one to a crystal that really has none."], "structure": {"cell": {"a": 4.561, "b": 4.582, "c": 10.239, "beta": 116.73}, "sites": [["V", "2a", 0, 0.2237, 0], ["V", "2a", 0.2332, 0.2706, 0.3145], ["V", "2a", 0.6183, 0.2533, 0.6597], ["O", "2a", 0.2418, 0.0589, 0.4894], ["O", "2a", 0.2997, 0.448, 0.1511], ["O", "2a", 0.9097, 0.0648, 0.1555], ["O", "2a", 0.9726, 0.4316, 0.8285], ["F", "2a", 0.5792, 0.0426, 0.8296], ["F", "2a", 0.6408, 0.4563, 0.484]], "relaxed_in": "r²SCAN+U (U = 1 eV on V)", "starting_structure": "a calculated one from the Materials Project"}, "values": {"band_gap_eV": 1.75, "gap_type": "indirect", "valence_top_at": "near k = (0.2, 0.2, 0.1)", "conduction_bottom_at": "zone-boundary point k = (0.5, 0, −1)", "least_direct_gap_eV": 1.8, "least_direct_gap_at": "near k = (0.04, 0.16, −0.04)", "sizes_of_the_largest_moments_within_atomic_spheres_μB": {"V": 1.56}}, "ground_state": {"method": "r²SCAN+U", "program": "dft", "energy_above_hull_meV_per_atom": 7, "band_gap_eV": 0.45, "magnetic_order": "ferromagnetic"}, "notes_on_the_results": {"notes": ["Both edges belong to the majority spin.", "The remaining notes are on the crystal's structure and ground state.", "The crystal's structure is within 0.1 Å of space group P2_1/c.", "Another structure of this formula, one from the Materials Project in space group Pmn2_1, lies 5 meV per atom below the crystal.", "The gap depends on the magnetic order: on the k-points of the final runs in r²SCAN+U, an order with opposed spins at +10.7 meV per V has a gap about 0.4 eV wider than the given order's."]}, "run_times": {"this_property": ["HSE06 single point with band energies (18 atoms, 50 k-points, bands at 10 k-points, spin-polarised): 97 s on 16 vCPUs (AMD EPYC)."]}}